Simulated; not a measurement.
{"step": "NH3* → NH2* + H*", "covered_by": "PhEt*, 3 in the cell, or 1.7 a nm²", "abbreviations": {"PhEt": "ethylbenzene, C8H10"}, "face": "Mo(110)", "about": "Part of a network of reactions for the thermal atomic layer deposition of Mo on itself. The slab was cut from the crystal at rev-vdW-DF2's lattice (a = 3.149 Å), and is 6.7 Å thick, with its lowest 50% of atoms held. In rev-vdW-DF2's tests of this slab with Cl, CO and an adatom, a finer k-mesh than the energies' moved an energy of adsorption by up to 0.03 eV (1.5%), a wider cell (where the site was the same) by 0.02 eV (0.8%), and more held layers by 0.02 eV (0.9%), where the percentages are of those energies' mean size. ", "method": "Plane-wave PAW DFT in our DFT code. rev-vdW-DF2 made the structures and vibrations, from starts that learned potentials proposed, and r²SCAN+rVV10, optB88-vdW and RPBE are single points on those structures. optB88-vdW is close kin to rev-vdW-DF2, so their agreement shows little. RPBE has no dispersion, so it binds large fragments too weakly, to the slab and to each other. A star marks what is adsorbed. Energies are electronic, with no zero-point energy unless they say so. PET-MAD ran with D3 dispersion. The slab is Mo100, with its lowest 50 atoms held, in a cell of 1.75 nm² by 25 Å, with a dipole correction. Its k-mesh is 2×2 shifted for structures and 3×3 for energies, which are extrapolated from a Gaussian smearing of 0.2 eV. Each energy had a search for lower electronic states. rev-vdW-DF2's also tested for a magnet, and the other methods have spin only where it found one. In a bond or a structure the slab's atoms are marked (s) and the layer's (l), and z is from the slab's highest atom under the layer alone. Atoms count as bonded within 1.22 times the sum of their covalent radii plus 0.1 Å, and hollows of different stacking aren't told apart. Wavenumbers are with the slab held still, so by the reduced mass the stretch of a bond to one of its atoms is too low, by up to about half where that atom is much the lighter. The layer is held still too, so the stretch of a heavy atom's bond to one of its light atoms can be several times too low. The layer's copies are spectators, and whatever the equation names is added to them. Every structure has that same count, which stay whole on the slab but are arranged anew, and its energy is taken against the layer alone, as its own search arranged it, which needn't be the lowest way. What is added can squeeze the spectators into the rest of a small cell, which can cost more than on a wide face at this coverage. Only a metal atom that is added, bare or in a complex, may bond to spectators, and not if one of its ligands is their like. Any other bond to one counts as another species, and so as another step. Whether such a layer would form, or last at a process's temperature, isn't tested here. Each reactant and product is at its lowest found, in a cell of its own with the whole layer.", "the_layer_alone_in_rev-vdW-DF2": {"copies_by_their_bonds": {"C to 1 Mo (×3); C to 2 Mo (×2); C to 3 Mo": 3}}, "search": "The learned potential PET-MAD began 18 scans and 40 guesses with the bonds half made, tried tops in 112 further arrangements of the spectators, and refined the lowest. DFT tried 3 of its lowest paths, and a lower one may exist. Moves between sites, of the spectators too, are taken to be faster than the step.", "known_errors": ["Against 15 barriers of small molecules on Ru, Rh, Ir and NiAl, derived from measurements (three are those of functionals that match molecular beams, one of them RPBE), the mean absolute error was 0.41 eV (46% of the mean size) in rev-vdW-DF2, 0.50 (55%) in r²SCAN+rVV10, 0.35 (39%) in optB88-vdW and 0.16 (18%) in RPBE. On average rev-vdW-DF2 put the 7 from the gas 0.56 eV (77%) too low, the 5 splittings on the surface 0.29 eV (31%) too low and the 3 recombinations 0.28 eV (22%) too high. In rev-vdW-DF2, 29 differences between them of over 0.2 eV (0.87 on average) were 58% off, and 86% had the right sign. So rev-vdW-DF2 missed our pass mark (0.2 eV and 25%, with differences under 50% off and 85% right in sign). RPBE met it. Trends between faces are barely tested. No measured case had a halogen, a precursor or a large ligand, or was on Mo or a silicide.", "That check is of clean faces. Among spectators only two values were checked, water's binding among O on Ru and CO's barrier to burning among O on Rh (with 0.44 of a layer, against the measured 0.5), and the mean absolute error was 0.18 eV (20% of the mean size) in rev-vdW-DF2, 0.33 (37%) in r²SCAN+rVV10, 0.18 (21%) in optB88-vdW and 0.27 (30%) in RPBE. These are too few for a pass.", "A lower arrangement may exist. A fragment that is no step's reactant has seldom had such a start.", "Of 161 random states and tops on covered faces, a search twice as long from another seed found one lower by over 0.1 eV for 29 (18%), by 1.12 eV at most, and only a higher one for 25. It found one for 1 of the 2 that had none.", "In 14 random cases with no spin in the narrower cells, VASP's r²SCAN+rVV10 gave the saddles' heights over their two ends within 0.008 eV of this program's on average (1.0% of their mean size), and 0.04 eV at worst."], "outcome": "The top is a saddle that was converged on DFT's forces, with a negative curvature along its mode. DFT relaxations from its two sides gave the structures before and after it. Those could stop at 0.05 eV/Å, so either may be a shelf and no true minimum.", "top_above_the_reactants_eV": {"covered": {"rev-vdW-DF2": 0.68, "r²SCAN+rVV10": 0.7, "optB88-vdW": 0.75, "RPBE": 0.78, "range": "0.10 eV, 14% of their mean size (0.07 eV without RPBE)"}, "clean": {"rev-vdW-DF2": 0.76, "r²SCAN+rVV10": 0.78, "optB88-vdW": 0.82, "RPBE": 0.92}}, "top_above_the_free_molecule_eV": {"covered": {"rev-vdW-DF2": -0.16, "r²SCAN+rVV10": -0.22, "optB88-vdW": -0.12, "RPBE": 0.5, "range": "0.72 eV, 288% of their mean size (0.10 eV without RPBE)", "signs": "differ, but only by RPBE's"}, "clean": {"rev-vdW-DF2": -0.35, "r²SCAN+rVV10": -0.44, "optB88-vdW": -0.3, "RPBE": 0.26}}, "top_above_the_products_eV": {"covered": {"rev-vdW-DF2": 1.65, "r²SCAN+rVV10": 1.77, "optB88-vdW": 1.7, "RPBE": 1.51, "range": "0.26 eV, 16% of their mean size (0.12 eV without RPBE)"}, "clean": {"rev-vdW-DF2": 1.59, "r²SCAN+rVV10": 1.68, "optB88-vdW": 1.64, "RPBE": 1.57}}, "reaction_energy_eV": {"covered": {"rev-vdW-DF2": -0.97, "r²SCAN+rVV10": -1.07, "optB88-vdW": -0.95, "RPBE": -0.73, "range": "0.34 eV, 37% of their mean size (0.12 eV without RPBE)", "signs": "agree"}, "clean": {"rev-vdW-DF2": -0.83, "r²SCAN+rVV10": -0.9, "optB88-vdW": -0.82, "RPBE": -0.65}}, "rise_of_the_top_from_the_clean_face_eV": {"rev-vdW-DF2": 0.19, "r²SCAN+rVV10": 0.21, "optB88-vdW": 0.18, "RPBE": 0.24, "range": "0.06 eV, 29% of their mean size (0.03 eV without RPBE)", "signs": "agree"}, "rates": {"about": "By transition-state theory, at kT/h over the highest in free energy of the top and the two sides, with no tunnelling, diffusion or count of equivalent paths. Where two fragments meet, a constant is per site, and is to be multiplied by both coverages. The adsorbate's atoms vibrate harmonically on a rigid slab, with imaginary modes and those under 50 cm⁻¹ raised to that, which understates the entropy of what is loosely bound. They leave out the layer's own vibrations and the entropy of its arrangements.", "°C": [200, 300, 400], "forward": {"rev-vdW-DF2_zero_point_change_to_the_top_eV": -0.19, "rev-vdW-DF2_prefactor_over_the_top_at_300_°C_per_s": "1.5e+12", "log10_rate_constant_per_s": {"rev-vdW-DF2": [6.9, 7.8, 8.5], "r²SCAN+rVV10": [6.7, 7.7, 8.4], "optB88-vdW": [6.2, 7.2, 8.0], "RPBE": [5.8, 6.9, 7.7], "range": [1.1, 0.9, 0.8], "range_without_RPBE": [0.7, 0.6, 0.5]}}, "backward": {"rev-vdW-DF2_zero_point_change_to_the_top_eV": -0.05, "rev-vdW-DF2_prefactor_over_the_top_at_300_°C_per_s": "1.9e+13", "log10_rate_constant_per_s": {"rev-vdW-DF2": [-3.9, -0.9, 1.3], "r²SCAN+rVV10": [-5.1, -1.9, 0.4], "optB88-vdW": [-4.4, -1.3, 0.9], "RPBE": [-2.4, 0.4, 2.3], "range": [2.7, 2.3, 1.9], "range_without_RPBE": [1.2, 1.0, 0.9]}}, "from_the_gas": {"about": "Of an ideal gas that is trapped at every collision, and then either leaves or takes this step, on 15 sites a nm². It assumes a free way to where the path begins, which may be a ready hole in the layer, so the real chance may be orders of magnitude lower.", "collisions_per_site_and_s_at_10_Pa": [20000.0, 18000.0, 16000.0], "log10_chance_per_collision_if_the_way_in_is_free": {"rev-vdW-DF2": [-0.5, -0.8, -1.1], "r²SCAN+rVV10": [-0.2, -0.5, -0.7], "optB88-vdW": [-0.9, -1.2, -1.4], "RPBE": [-7.4, -6.6, -6.0], "range": [7.2, 6.1, 5.3], "range_without_RPBE": [0.7, 0.7, 0.7]}}}, "in_rev-vdW-DF2": {"apart": {"NH3*": "N to 1 Mo", "H*": "H to 3 Mo", "NH2*": "N to 2 Mo"}, "along_the_path": {"before": {"eV_against_the_top_on_the_structures_mesh": -0.59, "parting_N1–H4_Å": 1.03, "bonded": "N to 1 Mo"}, "top": {"eV_against_the_top_on_the_structures_mesh": 0.0, "parting_N1–H4_Å": 1.32, "bonded": "N to 2 Mo; H to 1 Mo"}, "after": {"eV_against_the_top_on_the_structures_mesh": -1.58, "parting_N1–H4_Å": 2.41, "bonded": "N to 2 Mo; H to 3 Mo"}}, "at_the_top": {"bonds_to_the_slab_Å": {"N1–Mo(s)": [2.26, 2.44], "H4–Mo(s)": [1.96]}, "own_bonds_Å": {"N1–H2": 1.03, "N1–H3": 1.03, "N1–H4": 1.32}, "bader_charge_e": -0.35, "bader_charges_e": {"N1": -1.12, "H2": 0.36, "H3": 0.35, "H4": 0.06}, "work_function_eV": {"the_layer_alone": 3.58, "with_it": 3.45}, "wavenumbers_cm-1": "1277i 152 208 363 427 522 767 1009 1385 1535 3253 3344", "to_the_nearest_spectators_Å": ["H3–H(l) 2.42", "H4–H(l) 3.08", "N1–H(l) 3.23"], "structure_Å": "N1 0.00 0.00 1.78; H2 -0.56 -0.65 2.34; H3 0.69 0.44 2.41; H4 -1.07 0.70 1.45; Mo(s) 0.76 -1.03 -0.08; Mo(s) -0.25 1.47 -0.15; H(l) 0.33 2.79 2.86; H(l) -3.95 0.90 2.52; H(l) 1.37 -2.81 2.60"}}, "notes": ["Some of the clean face's values are from a cell of another width."], "doubts": ["The barrier to getting through the layer from the gas has no estimate here, and may be what limits this step."], "run_times": ["a search for a fragment's layers with the learned potential PET-MAD (226 atoms): 3,383 s on 16 vCPUs (AMD EPYC).", "anneals by molecular dynamics, and relaxations with a learned potential, and not DFT (154 atoms): 136 s on one shared H100.", "relaxations with a learned potential, and not DFT (154 atoms): 2 s on one shared H100.", "rev-vdW-DF2 relaxation of a slab in our DFT code, 5 runs (154 atoms): 256 to 524 s each on 16 vCPUs (AMD EPYC).", "a run of our DFT code that needed more memory, 2 runs (154 to 158 atoms): 186 to 387 s each on 16 vCPUs (AMD EPYC, Intel Xeon).", "rev-vdW-DF2 single point on a slab in our DFT code, with a search for lower electronic states, 2 runs (154 to 158 atoms): 259 to 326 s each on 32 vCPUs (AMD EPYC).", "a search for a fragment's poses with the learned potential PET-MAD (104 atoms): 131 s on 16 vCPUs (Intel Xeon).", "a search for a step's saddles with the learned potential PET-MAD, 2 runs (104 to 158 atoms): 1,687 to 2,747 s each on 16 vCPUs (AMD EPYC, Intel Xeon).", "a search for a fragment's poses among spectators with the learned potential PET-MAD (158 atoms): 411 s on 16 vCPUs (AMD EPYC).", "rev-vdW-DF2 search for a saddle and its ends in our DFT code, with the learned potential PET-MAD choosing the steps (158 atoms): 3,081 s on 16 vCPUs (AMD EPYC).", "rev-vdW-DF2 single point on a slab in our DFT code, with a search for lower electronic states, 2 runs (154 atoms): 61 to 548 s each on 16 vCPUs (AMD EPYC).", "r²SCAN+rVV10 single point on a slab in our DFT code, with a search for lower electronic states, 2 runs (154 to 158 atoms): 332 to 437 s each on 16 vCPUs (AMD EPYC).", "optB88-vdW single point on a slab in our DFT code, with a search for lower electronic states, 2 runs (154 to 158 atoms): 117 to 123 s each on 16 vCPUs (AMD EPYC).", "RPBE single point on a slab in our DFT code, with a search for lower electronic states, 2 runs (154 to 158 atoms): 88 to 191 s each on 16 vCPUs (AMD EPYC, Intel Xeon).", "rev-vdW-DF2 force constants of an adsorbate by finite differences in our DFT code (158 atoms): 839 s on 16 vCPUs (AMD EPYC)."]}